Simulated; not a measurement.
{"step": "the N vacancy + H₂ → 2 H on its cations, in a cell of charge +1", "site": "a vacancy of N", "place": "1.4 Å into the amorphous Si₃N₄ from interface 2, the N face, (000-1), of GaN under Si₃N₄", "stack": "Si₃N₄ on the polar faces of GaN", "series": ["the reactions of one N vacancy (at N274, a vacancy of N) in a stack of Si₃N₄ on the polar faces of GaN, by the reagent", "the N vacancy + H₂ → 2 H on its cations, in a cell of charge +1, at the vacancy that N274 leaves in a stack of Si₃N₄ on the polar faces of Al₀.₂₅Ga₀.₇₅N, and in stacks of the same bonding, by the channel's share of Al"], "model": "The clean cell has 292 atoms and is 11.5 × 11.5 Å in the plane. It repeats 12 Å of GaN and 11 Å of amorphous Si₃N₄, with no vacuum. In the plane the GaN has r²SCAN's lattice constant (a = 3.184 Å). The film is one small network of about 3.0 g/cm³, which stands in for the glass. 10% of its atoms are H, which its band edges and permittivity leave out. Interface 1 has 13 Ga–N bonds to the film. Interface 2 has seven N–Si bonds to the film, with three threefold N atoms left unbonded to it. Both faces' bonding was chosen by counting electrons, to fill every bond and to offset the crystal's polarisation. In r²SCAN the highest filled level, which lies mostly on N in the film, is 0.4 eV over the channel's valence edge. The cell has one twofold N atom, five fourfold N atoms and one fivefold Si atom. The cell is one of 48 networks that were annealed by switching bonds under a model of springs, with 21 H atoms on chosen sorts of site. The learned potential PET-MAD relaxed the lowest, and r²SCAN chose among eight for a low energy, a clean gap, a small field in the channel and a usual density. The cell was aged until 47 anneals and pushes with PET-MAD proposed nothing that r²SCAN put 0.01 eV lower. r²SCAN then relaxed its atoms and its period. A real interface has many local structures, and this is only one.", "method": "Plane-wave PAW DFT in our DFT code, with waves that fade out about a cutoff of 510 eV and end at 561, the one k-point (¼, ¼, ¼) and 0.01 eV of Gaussian smearing. A model of springs sketched routes for this step, with its possible partners and the sides from which they meet. PET-MAD and another learned potential followed those, and proposed 3 routes. The meta-GGA r²SCAN took a single point at each one's top, and relaxed the ends of each, with all atoms free in a fixed lattice. It ran a climbing-image nudged elastic band of five inner images on 1 of them. The screened hybrid HSE06 then relaxed that route's ends and band again. The values in the double range-separated hybrid HISS are single points on HSE06's structures. A charge's periodic images are removed by this study's own solution of Komsa and Pasquarello's model for layered dielectrics. A band edge is the bulk's in the same functional, lined up by the potential in its layer. Every functional's start, top and end were solved with a search for lower electronic states. This is one step at one site of one model, and another mechanism can be lower. The energies have no vibrations, tunnelling or temperature.", "known_errors": "Against 10 measured activation energies of H₂'s reaction with dangling bonds and of the H's loss, with zero-point terms, HSE06 was 0.35 eV off on average (16% of their size). That missed our marks, but beat predicting no change between like cases. The others' mean misses were: HISS 0.36 eV (17%), r²SCAN 0.39 eV (18%). At the Si and Ge of a channel, its barriers counted from H₂ in the gas were on average 0.33 eV too low (21%), and its energies to free an H atom 0.48 eV too high (18%). Some of the measured barriers count from H₂ dissolved in the oxide, which could move that first error by 0.1 eV (6%) either way. Those are all in Si, SiGe, SiC or SiO₂, and no other material's, passivant's or step's energy was checked. In 162 cases drawn at random, a wider search from another seed found a top over 0.1 eV lower in r²SCAN for 11, by up to 1.05 eV (65% of its barrier). In 124 cases, VASP's r²SCAN barrier on the same structures differed by 0.01 eV on average (0.9%).", "notes": ["In HSE06 and r²SCAN the step between the relaxed ends differs from its name, as N7–Si188 also breaks and Si187–Si192 also breaks.", "In r²SCAN another route's start, with the reactants placed otherwise, lies 0.24 eV under this one's, so the barrier from there is that much higher."], "conventions": "The reaction energy is the end's less the start's. Each is this route's own local minimum, with the reactants or the products side by side, and their lowest form can lie well under it. Atoms keep their numbers in the clean stack, but for added ones and the site's own H, which follow those, and z runs across the layers. Each near atom is given in one periodic image, so a bond may cross the cell's edge. An IAO charge is an atom's charge in our DFT code's intrinsic atomic orbitals. This thin cell's gap is wider than the bulk's, so it can hold a carrier on atoms that it would leave in a thick layer.", "bonds_in_HSE06": {"broken": ["N7–Si188", "Si187–Si192", "H293–H294"], "formed": ["Si187–H293", "Si188–H294", "Si192–H293"]}, "barrier_eV": {"HSE06": 0.81, "HISS": 0.8, "r²SCAN": 0.69}, "reverse_barrier_eV": {"HSE06": 1.17, "HISS": 1.38, "r²SCAN": 1.14}, "reaction_energy_eV": {"HSE06": -0.36, "HISS": -0.58, "r²SCAN": -0.45}, "agreement_of_the_functionals": {"spread_of_the_barrier": "0.12 eV, or 15% of HSE06's barrier", "all_give_the_reaction_energy_one_sign": true}, "paths": {"HSE06": {"distance_along_it_angstrom": [0.0, 0.53, 1.05, 1.63, 2.17, 2.81, 3.44], "uncorrected_energy_eV": [0.0, 0.03, 0.41, 0.6, 0.78, 0.03, -0.38], "lengths_angstrom": {"N7–Si188": [1.89, 1.9, 2.35, 2.97, 3.2, 3.36, 3.46], "Si187–Si192": [2.38, 2.38, 2.39, 2.43, 2.53, 2.74, 2.86], "Si187–H293": [2.46, 2.44, 2.42, 2.3, 1.98, 1.66, 1.64], "Si188–H294": [2.65, 2.61, 2.29, 1.87, 1.63, 1.46, 1.46], "Si192–H293": [2.29, 2.29, 2.28, 2.22, 1.94, 1.66, 1.59], "H293–H294": [0.75, 0.75, 0.75, 0.78, 0.88, 1.39, 1.77]}}, "r²SCAN": {"distance_along_it_angstrom": [0.0, 0.47, 1.0, 1.53, 2.09, 2.7, 3.42], "uncorrected_energy_eV": [0.0, 0.03, 0.37, 0.55, 0.67, 0.08, -0.47], "lengths_angstrom": {"N7–Si188": [1.89, 1.9, 2.34, 2.92, 3.16, 3.33, 3.45], "Si187–Si192": [2.38, 2.38, 2.39, 2.42, 2.51, 2.71, 2.87], "Si187–H293": [2.47, 2.42, 2.42, 2.34, 2.01, 1.69, 1.63], "Si188–H294": [2.65, 2.58, 2.32, 1.9, 1.65, 1.47, 1.46], "Si192–H293": [2.28, 2.26, 2.25, 2.23, 1.96, 1.69, 1.58], "H293–H294": [0.75, 0.75, 0.75, 0.78, 0.86, 1.32, 1.77]}}}, "hydrogen's_vibrations_in_r²SCAN": {"moving_atoms_with_all_others_held": ["H293", "H294"], "harmonic_modes_per_cm": {"start": [330, 456, 568, 627, 854, 4260], "top": ["242i", 610, 810, 1078, 1532, 2625], "end": [808, 853, 951, 1258, 1867, 2374]}, "zero_point_energy_to_add_eV": {"barrier": {"H": -0.027, "D": -0.019}, "reverse_barrier": {"H": -0.09, "D": -0.064}, "reaction_energy": {"H": 0.063, "D": 0.045}}}, "rates": {"about": "Estimates as (kT/h) exp(−barrier/kT), with any zero-point term above, and with no entropy or tunnelling. They are for atoms that already lie as at that end, so the supply of a reactant isn't in them. A barrier under 0.15 eV has none, nor has a path with no top between its ends, or an end that is held or that lies over a dip. The isotope ratio is from the harmonic partition functions of the modes above. An error of 0.1 eV is a factor of 18 at 125 °C, and of 6 at 400 °C.", "forward at 125 °C": {"log10_per_second": {"HSE06": 3.0, "HISS": 3.1, "r²SCAN": 4.5}, "spread_in_decades": 1.5, "rate_over_that_with_D_for_every_moving_H": 1.9}, "forward at 400 °C": {"log10_per_second": {"HSE06": 7.3, "HISS": 7.4, "r²SCAN": 8.2}, "spread_in_decades": 0.9, "rate_over_that_with_D_for_every_moving_H": 1.8}, "reverse at 125 °C": {"log10_per_second": {"HSE06": -0.8, "HISS": -3.4, "r²SCAN": -0.4}, "spread_in_decades": 3.0, "rate_over_that_with_D_for_every_moving_H": 2.1}, "reverse at 400 °C": {"log10_per_second": {"HSE06": 5.1, "HISS": 3.5, "r²SCAN": 5.3}, "spread_in_decades": 1.8, "rate_over_that_with_D_for_every_moving_H": 1.7}}, "electrons_in_HSE06": {"gap of GaN, eV": 3.21, "start": {"iao_charges": {"H293": -0.04, "H294": 0.07, "Si187": 1.11, "Si192": 1.04, "Si188": 1.47}}, "top": {"iao_charges": {"H293": 0.09, "H294": -0.08, "Si187": 1.16, "Si192": 1.1, "Si188": 1.45}, "localised orbitals over the valence edge of GaN": [{"eV": 4.16, "spin": "both", "filling": 0.0, "largest_shares": {"Si192": 0.12, "H293": 0.11, "Si187": 0.07, "H294": 0.06}}]}, "end": {"iao_charges": {"H293": -0.16, "H294": -0.23, "Si187": 1.4, "Si192": 1.35, "Si188": 1.34}, "localised orbitals over the valence edge of GaN": [{"eV": 4.04, "spin": "both", "filling": 0.0, "largest_shares": {"H293": 0.11, "Si187": 0.09, "Si192": 0.07, "N292": 0.03}}]}}, "ends_in_HSE06": {"start": [{"atom": "H293", "bonds_angstrom": {"H294": 0.748}}, {"atom": "H294", "bonds_angstrom": {"H293": 0.748}}, {"atom": "Si187", "bonds_angstrom": {"N251": 1.744, "N292": 1.757, "N258": 1.795, "Si192": 2.378}, "bond_angles_degrees": [91.2, 93.8, 105.6, 105.8, 119.8, 142.3]}, {"atom": "Si192", "bonds_angstrom": {"N254": 1.716, "N2": 1.766, "N244": 1.808, "Si187": 2.378}, "bond_angles_degrees": [93.5, 104.4, 105.1, 108.2, 112.6, 131.5]}, {"atom": "Si188", "bonds_angstrom": {"N249": 1.668, "N259": 1.695, "N4": 1.757, "N7": 1.887}, "bond_angles_degrees": [95.3, 108.0, 108.0, 112.1, 115.6, 117.1]}], "end": [{"atom": "H293", "bonds_angstrom": {"Si192": 1.589, "Si187": 1.636}, "bond_angles_degrees": [125.1]}, {"atom": "H294", "bonds_angstrom": {"Si188": 1.463}}, {"atom": "Si187", "bonds_angstrom": {"H293": 1.636, "N292": 1.692, "N251": 1.7, "N258": 1.729}, "bond_angles_degrees": [91.5, 102.3, 110.4, 112.1, 112.7, 125.0]}, {"atom": "Si192", "bonds_angstrom": {"H293": 1.589, "N254": 1.68, "N2": 1.712, "N244": 1.742}, "bond_angles_degrees": [101.2, 101.4, 110.3, 111.2, 112.2, 119.5]}, {"atom": "Si188", "bonds_angstrom": {"H294": 1.463, "N259": 1.691, "N249": 1.697, "N4": 1.708}, "bond_angles_degrees": [102.6, 107.3, 107.6, 110.6, 112.7, 115.2]}]}, "near_atoms_in_HSE06_angstrom": {"start": {"H294": [0.19, 0.45, -0.02], "H293": [-0.11, -0.23, 0.05], "Si188": [2.32, -0.88, 0.84], "N259": [2.37, 0.5, -0.13], "Si192": [-2.35, 0.18, 0.18], "N4": [1.24, -0.56, 2.19], "N254": [-1.84, 1.72, -0.38], "N249": [1.78, -2.15, -0.1], "Si187": [-1.66, -1.35, -1.5], "Ga18": [-0.19, 0.77, 2.54], "N250": [1.26, -0.7, -2.43], "N2": [-2.06, 0.22, 1.92], "N258": [-1.25, -0.01, -2.62], "Si190": [-1.46, 1.64, -2.08], "Si195": [2.41, 0.32, -1.84], "Si220": [1.2, -2.24, -1.72], "N5": [0.25, 2.51, 2.09], "N292": [-0.48, -2.62, -1.83], "Ga17": [0.54, -2.32, 2.7], "Si232": [0.13, -0.32, -3.64], "Si167": [3.39, 1.8, 0.3], "Ga20": [2.89, 0.15, 2.98], "N244": [-4.11, -0.01, -0.22], "Si209": [-2.7, 3.17, -0.03], "N251": [-3.22, -2.13, -1.61], "Ga28": [-3.31, 1.57, 2.61], "Si221": [-4.38, -1.79, -0.25], "N7": [3.85, -1.19, 1.9], "H172": [-2.58, -3.78, -1.61], "Si219": [-5.06, 1.42, 0.14], "Si226": [-3.76, -2.36, -3.32]}, "top, those over 0.1 Å from the start": {"H294": [0.0, 0.0, 0.0], "H293": [-0.67, -0.56, -0.11], "Si188": [1.42, -0.6, 0.54], "N259": [2.2, 0.64, -0.23], "N4": [1.14, -0.53, 2.2], "N249": [1.57, -2.1, -0.14], "Si187": [-1.68, -1.39, -1.6], "Ga18": [-0.24, 0.82, 2.65], "Si195": [2.36, 0.37, -1.93], "Si220": [1.14, -2.25, -1.81], "N292": [-0.53, -2.63, -1.96], "Ga20": [2.97, -0.01, 2.79], "N7": [4.16, -1.27, 2.06]}, "end, those over 0.1 Å from the start": {"H294": [-0.13, -0.17, -0.03], "H293": [-1.7, -0.98, -0.21], "Si188": [1.19, -0.54, 0.47], "N259": [2.19, 0.63, -0.23], "Si192": [-2.45, 0.32, 0.33], "N4": [1.12, -0.51, 2.18], "N249": [1.56, -2.08, -0.14], "Si187": [-1.67, -1.48, -1.76], "Ga18": [-0.23, 0.83, 2.67], "N292": [-0.5, -2.67, -2.03], "Ga20": [2.94, -0.03, 2.74], "N7": [4.17, -1.27, 2.07]}}, "run_times": ["r²SCAN relaxation in our DFT code (292 atoms): 60 s on 16 vCPUs (AMD EPYC).", "r²SCAN single point with a search for lower states in our DFT code, 4 runs (292 to 293 atoms): 124 to 614 s each on 16 vCPUs (AMD EPYC, Intel Xeon).", "sketches of the reaction's routes from a model of springs: 5 s on 2 vCPUs (AMD EPYC).", "searches for saddles and their ends with a learned potential, and not DFT (293 atoms): 97 s on one shared H100.", "r²SCAN single point in our DFT code, 3 runs (293 atoms): 71 to 153 s each on 16 vCPUs (Intel Xeon, Intel Xeon 6975P-C).", "r²SCAN relaxation of a reaction's end in our DFT code, 6 runs (293 atoms): 79 to 266 s each on 16 vCPUs (AMD EPYC, AMD EPYC 9R45, Intel Xeon).", "search of the reaction's routes with the learned potential PET-MAD (293 atoms): 1,146 s on 16 vCPUs (AMD EPYC).", "r²SCAN elastic band in our DFT code (293 atoms): 676 s on 16 vCPUs (AMD EPYC).", "HSE06 relaxation in our DFT code (292 atoms): 520 s on 16 vCPUs (AMD EPYC).", "HSE06 single point with a search for lower states in our DFT code (292 atoms): 599 s on 32 vCPUs (AMD EPYC).", "HSE06 relaxation of a reaction's end in our DFT code, 2 runs (293 atoms): 14 to 17 s each on one H100.", "HSE06 elastic band in our DFT code (293 atoms): 108 s on one H100.", "HSE06 single point with a search for lower states in our DFT code, 3 runs (293 atoms): 38 to 39 s each on one H100.", "HISS single point with a search for lower states in our DFT code, 3 runs (293 atoms): 53 to 64 s each on one H100.", "HISS single point with a search for lower states in our DFT code (292 atoms): 620 s on 32 vCPUs (AMD EPYC).", "r²SCAN displacements of hydrogen in our DFT code, 3 runs (293 atoms): 289 to 845 s each on 16 vCPUs (AMD EPYC, Intel Xeon)."]}